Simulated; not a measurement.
{"formula": "TlSbP2Se6", "space_group": "P2_1", "property": "point defect", "of": {"defect": "Br on Se's site", "site": ["Se", "2a", 0.3394, 0.4115, 0.9924]}, "method": {"name": "r²SCAN+rVV10 supercell at one k-point, searched from several starting structures in PBEsol, corrected for its size, and set against HSE06's band edges", "program": "VASP 6.6.1, with our DFT code for the band edges and the permittivity, and pydefect 0.10.1 for the correction"}, "notes": ["Only the nearest neighbours are listed, so longer bonds may be left out.", "The remaining notes are on the crystal's structure and ground state.", "The gap in r²SCAN+rVV10 is typically 20 to 30% too narrow, by our tests."], "values": {"host_band_gap_eV": 2.07, "stable_charges": [1, -1], "transition_levels": [{"charges": "+1/-1", "above_valence_band_eV": 0.99, "below_conduction_band_eV": 1.08}], "formation_energy_with_fermi_level_at_valence_band_top_eV": {"+1": 0.0, "-1": 1.99}, "formation_energy_with_fermi_level_in_mid_gap_eV": 0.95, "growth_for_these_energies": {"favours_the_defect": "most", "chemical_potentials_from_elements_at_0_K_eV": {"Br": -1.08, "Se": -0.23}, "in_equilibrium_with": ["Br₂ gas at 1000 K and 1 bar", "elemental P", "solid TlBr from the Materials Project", "solid Sb₂Se₃ from the Materials Project"]}}, "structure": {"cell": {"a": 6.867, "b": 7.917, "c": 9.946, "beta": 90.57}, "sites": [["Tl", "2a", 0.1873, 0, 0.0028], ["Sb", "2a", 0.3176, 0.7172, 0.4847], ["P", "2a", 0.1943, 0.2945, 0.3213], ["P", "2a", 0.3017, 0.5068, 0.1902], ["Se", "2a", 0.0768, 0.7011, 0.7634], ["Se", "2a", 0.086, 0.7041, 0.2254], ["Se", "2a", 0.1533, 0.4147, 0.5238], ["Se", "2a", 0.3394, 0.4115, 0.9924], ["Se", "2a", 0.4214, 0.0967, 0.3208], ["Se", "2a", 0.4315, 0.0873, 0.6967]], "relaxed_in": "r²SCAN+rVV10", "starting_structure": "a calculated one from the Materials Project"}, "ground_state": {"method": "r²SCAN+rVV10", "program": "our DFT code", "energy_above_hull_meV_per_atom": 0, "magnetic_order": "none"}, "notes_on_the_results": {"notes": ["Charges from +3 to −1 were calculated, in a supercell of 60 atoms whose images lie 10.5 Å apart. There, at one mean-value k-point, away from Γ, VASP relaxed 18 defect structures with PBEsol, and then, with r²SCAN+rVV10, the best at each charge that the defect held. A relaxation stops, often at its first step in the second functional, once it is predicted to gain under 4 meV more in the first or 8 meV in the second, and that gain is counted. One that runs out of steps may have up to 50 meV left. The size correction (after Kumagai and Oba) uses a static permittivity of 14 to 27 by axis. Of three sites it is on the one that is lowest at a charge of +1, by 0.03 and 0.42 eV in PBEsol. Its other charges were started only there, and on another site its levels may differ. Of the six sites that Se has, only three were calculated.", "Aligned by the mean electrostatic potential, HSE06's valence-band top lies 0.19 eV below r²SCAN+rVV10's, and its conduction-band bottom 0.20 eV above r²SCAN+rVV10's, whose gap is 1.68 eV with the supercell's settings. These values leave out spin–orbit coupling, which narrows the ground state's gap by 0.08 eV. Unless it is said below, a deep level stays put while those edges move, so its depth changes by that edge's shift.", "The level (+1/−1) takes more than one electron at once (negative U), and there the charge 0 lies 0.16 eV higher with its hole self-trapped (and its self-interaction taken out).", "At a charge of +1, it has 1 P at 2.25 Å, where Se had 1 P at 2.13 Å. At a charge of −1, it has 3 Tl at 3.17 to 3.67 Å, 1 P at 3.21 Å and 5 Se at 3.30 to 3.80 Å, where Se had 1 P at 2.13 Å and 2 Tl at 3.33 to 3.68 Å, and lies 1.1 Å off the site.", "The following capture's numbers are only for information, and aren't settled, since one of its two states is never stable. At a charge of 0 the defect can capture an electron from the conduction-band bottom, which frees 1.24 eV. The atoms then move, by 9.9 amu^½ Å in mass-weighted distance, and give 0.61 eV to phonons, so the emission peaks at 0.63 eV. Of that relaxation, 0.10 eV is the correction for the cell's size, mostly for the ions' polarisation beyond it. The motion and its forces are only those within the cell. By the forces that set off that motion, the phonons' mean energy is 16 meV, and so the Huang–Rhys factor is 39. That makes the band 0.23 eV wide at half its height in the cold, and 0.43 eV at 300 K. The two states' parabolas cross 0.16 eV up, which is the classical barrier to capture without light. Any error in HSE06's gap passes into these energies. This capture is at the level (0/−1), 0.83 eV above the valence-band top and 1.24 eV below the conduction-band bottom. That isn't among the levels above, since the state at a charge of 0 misses being stable by 0.16 eV where it comes nearest. In that state the hole traps itself. 35% of its orbital is on one Br, with 23% on one P and 17% in all on two Se, up to 4.4 Å away. The Br's 2 bonds to Tl, of 3.17 to 3.19 Å, lengthen by between 0.05 and 0.23 Å. The Br moves 0.45 Å relative to those neighbours.", "With the Fermi level at the valence-band top, the formation energy is 1.16 eV at a charge of 0. By these runs that charge is never stable.", "Br₂ is taken as no richer than at 1000 K and 1 bar, and all else is at 0 K. With the Fermi level less than 0.08 eV below the conduction-band bottom its energy is below zero, so it would form until it had pushed the Fermi level back."], "on_the_method": {"known_error": "Twenty donors' levels were 0.15 eV from measured ones on average, but the seven deeper than 0.1 eV were 0.4 off and the worst 1.4; formation energies were 0.5 eV off for Schottky and Frenkel pairs, nearly all in halides, and a like calculation of neutral oxygen vacancies was 0.8 eV off."}}, "run_times": {"this_property": ["Our DFT code, r²SCAN single point (20 atoms, 24 k-points): 30 s on 4 vCPUs (AMD EPYC).", "Our DFT code, r²SCAN single point (20 atoms, 72 k-points): 20 s on 16 vCPUs (AMD EPYC).", "Our DFT code, r²SCAN single point with band energies, 3 runs (20 atoms, 24 k-points): from 17 s (bands at 20 k-points) to 26 s (bands at 54 k-points) on 16 vCPUs (AMD EPYC), summing to 62 s.", "Our DFT code, r²SCAN single point with band energies (20 atoms, 36 k-points, bands at 4 k-points): 58 s on 4 vCPUs (Intel Xeon).", "Our DFT code, HSE06 single point with band energies (20 atoms, 24 k-points, bands at 4 k-points): 6.2 min on 32 vCPUs (Intel Xeon).", "Our DFT code, r²SCAN DFPT Γ-point phonons, permittivity and Born charges with their ground state (20 atoms, 36 k-points, further k-points of its own for the field's response): 3.2 min on 16 vCPUs (Intel Xeon).", "pydefect, finite-size charge corrections, 46 runs: 1 to 4 s each on 4 vCPUs, summing to 2.2 min.", "Its runs, timed or not, include those on the perfect crystal, and any on an element, but not those behind its hull of competing phases."]}}